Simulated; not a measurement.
{"formula": "BaSnSi3O9", "space_group": "P-6c2", "property": "Seebeck coefficient against doping and temperature", "of": {"carriers": "electrons"}, "method": {"name": "Boltzmann equation at a constant relaxation time, on HSE06's bands with spin–orbit coupling, as our own script fitted them to its levels and r²SCAN's", "program": "The DFT code and BoltzTraP2 26.3.1", "known_error": "In our only tests with gaps over 1 eV in r²SCAN, on three oxides and TiCoSb, whose gaps reach 2.2 eV, it fell short of all 14 measured coefficients, typically by a third. Our checks add no k-points between the lines that a note describes, so a value can occasionally be off by several times what they show, above all where many bands cross near an edge, as in a supercell."}, "notes": ["Each mass is that of one parabolic band with as many electrons and the same conductivity or Seebeck coefficient.", "The values without an axis are for grains of all orientations side by side.", "While one sign of carrier conducts, the coefficient depends on how the relaxation time changes with energy, and not on its length. The second set of values has scattering in proportion to the density of states, which in doped crystals missed measurements by more, nearly always falling short, and sometimes had the wrong sign.", "The highest power factor is sought among the dopings of 10¹⁷ to 10²¹ per cm³ that give the coefficient the carriers' own sign, and leave the Fermi level within 0.5 eV of the gap.", "Doping only moves the Fermi level in the static crystal's bands, which is crude at 10²¹ per cm³. Phonon drag and polarons are left out, and whether the crystal can be so doped or so heated isn't calculated.", "The remaining notes are on the crystal's structure and ground state.", "The gap in r²SCAN is typically 20 to 30% too narrow, by our tests."], "caution": "Some of these results are doubtful; see the notes after them.", "values": {"net_doping_per_cm3": [1e+18, 1e+19, 1e+20, 1e+21], "seebeck_coefficient_microvolt_per_K": {"300 K": [-406, -215, -70, null], "600 K": [-497, -301, -127, null], "900 K": [-551, -354, -170, null]}, "seebeck_coefficient_with_scattering_by_density_of_states_microvolt_per_K": {"300 K": [-361, -174, -45, null], "600 K": [-449, -254, -88, null], "900 K": [-500, -304, -124, null]}, "seebeck_coefficient_by_axis_microvolt_per_K": {"a": {"300 K": [-406, -215, -69, null], "600 K": [-496, -300, -125, null], "900 K": [-548, -351, -167, null]}, "c": {"300 K": [-407, -216, -71, null], "600 K": [-499, -304, -130, null], "900 K": [-555, -358, -174, null]}}, "conductivity_over_relaxation_time_1e18_per_ohm_m_s": {"300 K": [0.055, 0.54, 5.2, null], "600 K": [0.053, 0.53, 5.1, null], "900 K": [0.051, 0.51, 4.9, null]}, "conductivity_over_relaxation_time_by_axis_1e18_per_ohm_m_s": {"a": {"300 K": [0.05, 0.5, 4.7, null], "600 K": [0.048, 0.48, 4.6, null], "900 K": [0.046, 0.46, 4.4, null]}, "c": {"300 K": [0.064, 0.64, 6.2, null], "600 K": [0.063, 0.63, 6.2, null], "900 K": [0.062, 0.62, 6.1, null]}}, "fermi_level_above_the_conduction_band_bottom_eV": {"300 K": [-0.06, 0.01, 0.15, null], "600 K": [-0.17, -0.04, 0.13, null], "900 K": [-0.3, -0.12, 0.1, null]}, "conductivity_mass_in_electron_masses": {"300 K": [0.52, 0.52, 0.54, null], "600 K": [0.53, 0.53, 0.55, null], "900 K": [0.55, 0.55, 0.57, null]}, "seebeck_mass_in_electron_masses": {"300 K": [0.51, 0.51, 0.52, null], "600 K": [0.51, 0.52, 0.52, null], "900 K": [0.52, 0.52, 0.53, null]}, "highest_power_factor_over_relaxation_time_1e10_W_per_m_K2_s": {"300 K": 3.0, "600 K": 8.2, "900 K": 15}, "doping_at_that_power_factor_per_cm3": {"300 K": 3e+19, "600 K": 9e+19, "900 K": 2e+20}, "seebeck_coefficient_at_that_power_factor_microvolt_per_K": {"300 K": -130, "600 K": -134, "900 K": -136}, "gap_of_these_bands_eV": 5.8}, "structure": {"cell": {"a": 6.753, "c": 9.888}, "sites": [["Ba", "2a", 0, 0, 0], ["Sn", "2c", "1/3", "2/3", 0], ["Si", "6k", 0.4479, 0.0503, 0.25], ["O", "6k", 0.4173, 0.2774, 0.25], ["O", "12l", 0.0873, 0.41, 0.1144]], "relaxed_in": "r²SCAN", "starting_structure": "a measured one from the Crystallography Open Database"}, "ground_state": {"method": "r²SCAN", "program": "dft", "energy_above_hull_meV_per_atom": 0, "magnetic_order": "none"}, "notes_on_the_results": {"notes": ["The bands are r²SCAN's, corrected by a fit to HSE06's own levels at 36 k-points. Near the edges the fit misses a point that is left out of it by about 2 meV, on average.", "The bands have a gap of 5.80 eV, against a gap of 4.66 eV in r²SCAN with spin–orbit coupling.", "Within 0.3 eV of their bottom, the conduction bands have minima at Γ (one valley).", "The sums count the calculated bands' states within 1.2 eV of the band edges, with BoltzTraP2's limit on the Fermi function's argument (fd._FD_XMAX) set to 60. For the second set, our script finds the mean squared velocity at each energy in bins of 0.005 meV, on up to eight randomly shifted k-meshes.", "BoltzTraP2 interpolated the bands from 180 k-points that symmetry leaves distinct, and misses further points near the edges by about 1 meV. The crystal's lattice planes lie up to 9.9 Å apart, so each k-point near a band edge was put on a line of 16 across the zone, at right angles to those planes. As a check, the sums were repeated with lines of half as many, and with a Fourier series that is smoother from one line to the next, each time with other random shifts. That changes the given tables of Seebeck coefficients and conductivities by 3% or less, with a coefficient's size taken as at least 86 μV/K and at most 500.", "A null Seebeck coefficient at one doping is where the Fermi level would lie over 0.5 eV beyond the gap, which wasn't calculated."]}, "run_times": {"this_property": ["r²SCAN+SOC single point with band energies, 8 runs (28 atoms, 48 k-points): from 27 s (bands at 3 k-points) to 2.6 min (bands at 55 k-points) on 16 vCPUs, summing to 11 min.", "Gaussian-process model of a hybrid's correction to the bands, 3 runs: 1 to 2 s each on 4 vCPUs (Intel Xeon), summing to 4 s.", "HSE06+SOC single point with band energies, 5 runs (28 atoms, 18 k-points, bands at 6 k-points, light settings): 3.6 to 3.8 min each on 32 vCPUs (AMD EPYC), summing to 19 min.", "BoltzTraP2, band interpolation and Boltzmann transport, 3 runs (28 atoms, 28 bands): from 33 s (180 irreducible k-points) to 39 s (108 irreducible k-points) on 4 vCPUs (AMD EPYC), summing to 1.8 min.", "BoltzTraP2, band interpolation and search for valleys (28 atoms, 28 bands, 77 irreducible k-points): 3 s on 4 vCPUs (AMD EPYC).", "Together these used 13 vCPU-hours."]}}